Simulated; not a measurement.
{"formula": "CaIr2Ge4", "space_group": "Pnma", "property": "orbital make-up of the electronic states", "method": {"name": "r²SCAN, with Löwdin's projections of the states", "program": "our DFT code", "known_error": "In our tests on 61 crystals, our DFT code and VASP agreed within 0.05 eV on a centre and 1 point on a share nine times in ten, but another choice of orbitals often changes a share by 10 to 60% of itself, and typically moves a centre by 0.1 eV, or by 0.3 for an early metal's d and 0.7 for a metal's p."}, "notes": ["Our DFT code projects the states on free atoms' orbitals, made orthogonal by Löwdin's method, and our own script averages over energy, so counts and shares are approximate.", "A shell's centre is the mean energy of the middle 80% of its filled states, over all its element's atoms, and its marks are the means around their 10% and 90% points. Its count includes its share of the bonds, so a formally empty shell has one too.", "Energies are from the Fermi level, and states are counted down to −12 eV, or −17 for Ge 4s and Ge 4p. A shell may have gaps between its marks, so its centre is a mean and needn't be a level. Weight in a distant band can pull a mark far out, and the centre too.", "Densities of states are of both spins, and are converged to about 5%, except beside narrow peaks and in dips. Those at the Fermi level are averaged over about 0.1 eV, so beside a steep edge they take in its tail.", "The rest of the states lies in shells that aren't named, such as most elements' outer s, or in no orbital, as between the atoms. Most metals' empty p shells aren't projected on, so their neighbours' counts and shares take in part of that weight.", "The empty d shell of Ca is projected on for the shares, and not for the counts.", "The d shell of Ca is wide enough to take in part of the neighbours' states, so its weight at the Fermi level can be too high.", "These states are calculated without spin–orbit coupling, which would split Ir 5d."], "structure": {"cell": {"a": 17.246, "b": 4.176, "c": 6.688}, "sites": [["Ca", "4c", 0.1427, 0.25, 0.003], ["Ir", "4c", 0.2118, 0.25, 0.5152], ["Ir", "4c", 0.4661, 0.25, 0.7552], ["Ge", "4c", 0.0667, 0.25, 0.4701], ["Ge", "4c", 0.308, 0.25, 0.2259], ["Ge", "4c", 0.3172, 0.25, 0.8021], ["Ge", "4c", 0.4652, 0.25, 0.3704]], "relaxed_in": "r²SCAN", "starting_structure": "a calculated one from the Alexandria database"}, "values": {"filled_shells": {"Ir 5d": {"electrons_per_atom": 8.1, "centre_eV": -3.18, "lower_mark_eV": -5.8, "upper_mark_eV": -1.3}, "Ge 4s": {"electrons_per_atom": 1.5, "centre_eV": -8.83, "lower_mark_eV": -11.4, "upper_mark_eV": -3.0}, "Ge 4p": {"electrons_per_atom": 2.8, "centre_eV": -3.73, "lower_mark_eV": -8.0, "upper_mark_eV": -0.8}}, "states_at_the_fermi_level_per_eV_per_atom": 0.28, "mean_states_per_eV_per_atom_in_ranges_from_the_fermi_level": {"−1.5 to 0 eV": 0.5, "−0.3 to 0 eV": 0.28, "0 to 0.3 eV": 0.27, "0 to 1.5 eV": 0.27}, "shares_at_the_fermi_level_percent": {"Ge 4p": 46, "Ir 5d": 29, "Ge 4s": 9, "Ca 3d": 9, "the rest": 7}, "states_at_the_fermi_level_per_eV_per_atom_of_its_element": {"Ca 3d": 0.17, "Ir 5d": 0.28, "Ge 4s": 0.045, "Ge 4p": 0.22}}, "ground_state": {"method": "r²SCAN", "program": "our DFT code", "energy_above_hull_meV_per_atom": 17, "magnetic_order": "none"}, "notes_on_the_results": {"notes": ["Within 1.5 eV of the Fermi level the density of states, per eV and atom and averaged over about 0.1 eV, is highest (0.64) at −1.35 eV. Within 1.5 eV of the Fermi level it is lowest (0.21) at +0.75 eV."]}, "run_times": {"this_property": ["Our DFT code, r²SCAN single point with density of states, 2 runs (28 atoms, 162 k-points, 640-point k-mesh for the density of states): 2.9 to 3.8 min each on 16 vCPUs.", "Of these, the runs added for the analysis of the shells (methods run: r²SCAN) used 46 vCPU-minutes.", "Of these, the runs added for the analysis of the Fermi level (methods run: r²SCAN) used 60 vCPU-minutes.", "A calculation may also rest on runs that weren't added for it."]}}